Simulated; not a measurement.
{"formula": "Cs2CuI2Cl4", "space_group": "I4/mmm", "property": "orbital make-up of the electronic states", "method": {"name": "r²SCAN+rVV10, with Löwdin's projections of the states", "program": "our DFT code", "known_error": "In our tests on 61 crystals, our DFT code and VASP agreed within 0.05 eV on a centre and 1 point on a share nine times in ten, but another choice of orbitals often changes a share by 10 to 60% of itself, and typically moves a centre by 0.1 eV, or by 0.3 for an early metal's d and 0.7 for a metal's p."}, "notes": ["Our DFT code projects the states on free atoms' orbitals, made orthogonal by Löwdin's method, and our own script averages over energy, so counts and shares are approximate.", "A shell's centre is the mean energy of the middle 80% of its filled states, over all its element's atoms, and its marks are the means around their 10% and 90% points. Its count includes its share of the bonds, so a formally empty shell has one too.", "Energies are from the valence-band top, and states are counted down to −12 eV, or −17 for Cs 5p, I 5p and Cl 3p. A shell may have gaps between its marks, so its centre is a mean and needn't be a level. Weight in a distant band can pull a mark far out, and the centre too.", "The shares of the highest filled and the lowest empty state are means over any states that are degenerate with them. Those within 0.3 eV can differ, since a flatter band nearby can outweigh that state.", "The rest of the states lies in shells that aren't named, such as most elements' outer s, or in no orbital, as between the atoms. Most metals' empty p shells aren't projected on, so their neighbours' counts and shares take in part of that weight.", "The empty d shell of Cs isn't projected on, so the other atoms' shares take in part of that weight.", "These states are calculated without spin–orbit coupling, which would split Cs 5p and I 5p.", "The remaining notes are on the crystal's structure and ground state.", "Without a U, the gap in r²SCAN+rVV10 of a compound with moments on an open d shell can be several times too narrow.", "r²SCAN+rVV10 can choose the wrong magnetic order, or give one to a crystal that really has none."], "caution": "The crystal's structure or ground state is in some doubt; see the notes after the results.", "values": {"filled_shells": {"Cs 5p": {"electrons_per_atom": 6.0, "centre_eV": -7.14, "lower_mark_eV": -7.3, "upper_mark_eV": -7.0}, "Cu 3d": {"electrons_per_atom": 9.3, "centre_eV": -2.83, "lower_mark_eV": -4.3, "upper_mark_eV": -1.5}, "I 5p": {"electrons_per_atom": 5.0, "centre_eV": -2.06, "lower_mark_eV": -4.7, "upper_mark_eV": -0.5}, "Cl 3p": {"electrons_per_atom": 5.6, "centre_eV": -2.19, "lower_mark_eV": -4.1, "upper_mark_eV": -0.9}}, "shares_within_0.3_eV_of_the_valence_band_top_percent": {"Cl 3p": 64, "Cu 3d": 21, "I 5p": 13, "the rest": 2}, "shares_within_0.3_eV_of_the_conduction_band_bottom_percent": {"Cl 3p": 36, "I 5p": 31, "Cu 3d": 28, "the rest": 5}, "shares_of_the_highest_filled_state_percent": {"Cl 3p": 67, "Cu 3d": 21, "I 5p": 11, "the rest": 1}, "shares_of_the_lowest_empty_state_percent": {"I 5p": 83, "Cl 3p": 8, "the rest": 9}, "other_spins_edge_below_the_valence_band_top_eV": 0.25, "other_spins_edge_above_the_conduction_band_bottom_eV": 0.03, "top_and_bottom_have_opposite_spins": true}, "structure": {"cell": {"a": 8.06, "c": 8.883}, "sites": [["Cs", "4d", 0, 0.5, 0.25], ["Cu", "2a", 0, 0, 0], ["I", "4e", 0, 0, 0.3463], ["Cl", "8h", 0.1986, 0.1986, 0]], "relaxed_in": "r²SCAN+rVV10", "starting_structure": "a calculated one from the Alexandria database"}, "ground_state": {"method": "r²SCAN+rVV10", "program": "our DFT code", "energy_above_hull_meV_per_atom": 37, "magnetic_order": "ferromagnetic", "kind_of_order_is_decided_in_this_method": false}, "notes_on_the_results": {"notes": ["The highest energy at which Cs 5p holds most of the states is −6.91 eV, and the next band begins 1.65 eV above that.", "The remaining notes are on the crystal's structure and ground state.", "The magnetic order is undecided, since the lowest states are too close to rank with confidence. The spins lie 7.2 Å or more apart and hardly couple, so they would be paramagnetic at all but the lowest temperatures."]}, "run_times": {"this_property": ["Our DFT code, r²SCAN+rVV10 single point with density of states (9 atoms, 5×5×5 k-mesh, 10×10×10 k-mesh for the density of states, spin-polarised): 41 s on 16 vCPUs (Intel Xeon)."]}}